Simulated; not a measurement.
{"title": "Further dissociation, on bare Pt(111): first SiMe₃(NMe₂) dissociates at its bond to NMe₂; and in this step the fragment gives Me to the face", "sort": "further dissociation", "process": "Steps of this sort occur in an inhibitor's adsorption for area-selective deposition. These molecules and this surface are one of many combinations that were calculated for comparison, and need not be a working process.", "equation": "SiMe₃* → SiMe₂* + Me*", "notation": "A star marks what is bound to the surface. Me is methyl and NMe₂ is dimethylamido.", "surface": "bare Pt(111), carrying the product of SiMe₃(NMe₂) → SiMe₃* + NMe₂*. As first prepared, its Si atom was bonded to one Pt of the face's own", "molecules": ["SiMe₃(NMe₂), (dimethylamino)trimethylsilane (DMATMS)"], "series": [{"series": "on several surfaces: first SiMe₃(NMe₂) dissociates at its bond to NMe₂; and in this step the fragment gives Me to the face", "what_changes": "the surface", "here": "bare Pt(111)"}], "method": {"slab": "The slab was cut from the bulk crystal, with 4 atomic layers. The lowest 2 are held at the bulk's places. The cell has r²SCAN+rVV10's own lattice constants. For this record DFT relaxed all but the 32 held atoms of the slab's 86 (Pt₆₄SiC₅H₁₅N), in a periodic cell of 11.10 by 11.10 Å at 120° (1.07 nm²) that is 25 Å high.", "dft": "Plane-wave PAW DFT in our DFT code, with a cutoff of 570 eV (around which the plane waves fade out), a 3×3 mesh of k-points centred on Γ, Gaussian smearing of 0.2 eV and a dipole correction. Structures were converged on r²SCAN+rVV10's own forces, to 0.03 eV/Å unless a doubt says otherwise, by our optimiser, in which a learned potential only chooses the next point. Each energy is then a single point with a search for lower electronic states, magnetic ones included. The values in rev-vdW-DF2 and RPBE are such single points on r²SCAN+rVV10's structures, and not those methods' own minima or saddles. RPBE has no dispersion term, so can put a state that dispersion binds, as it does a large adsorbed molecule, far too high.", "search": "Paths were searched with the potential PET-MAD (PET-MAD-S 1.6, learned from r²SCAN without spin), with D3(BJ) added. From 9 choices of reacting atoms it relaxed 218 poses with the bonds half made, tried to climb from 30 of them to saddles, and drove the bonds from 20 other starts, and found 20 paths, repeats included. The choices were of these sorts: towards a Pt atom bonded to nine Pt and one Si; towards a Pt atom bonded to nine Pt. A second learned potential made 140 further searches for saddles. 5 of the lowest paths were then tried in DFT. The record gives one that runs downhill from the gas if there is one, and otherwise the lowest, preferring those without side reactions. Each saddle has a negative curvature in DFT, and was followed down on both sides. A lower path, or another reaction altogether, may exist.", "zero_point_terms": "They are harmonic, from the vibrations of 14 atoms at and around the reacting bonds, with all the others held. Each is for r²SCAN+rVV10's own states, and needn't suit a method whose value is between others.", "warnings": "The optimiser's points go through the program's interface for dynamics, which can warn of a trajectory's energy whenever the search jumps to an unrelated structure. A real change of electronic state at a given structure shows against its single point, and is then listed as a doubt."}, "known_errors": ["This sort of step hasn't been checked against measurements. Where 17 of our saddles' energies from the gas were set against experiments, mostly for small molecules on silicon and metals, r²SCAN+rVV10 was off by 0.38 eV on average (70% of their mean size), and too low in 16. On the same structures the error was 0.30 eV (55%) in rev-vdW-DF2, 0.28 eV (51%) in RPBE.", "In 97 random steps of this kind, searched with one potential, a second search with twice the tries found a path more than 0.1 eV lower, or one with no barrier, in 16, where barriers averaged 0.9 eV. Three slower ones hadn't ended, and neither search can find a mechanism that wasn't among its routes.", "On our structures, mostly of non-metals, VASP's single points repeated 133 of r²SCAN+rVV10's barriers to 0.008 eV on average (1% of their mean size), and 159 reaction energies to 0.012 eV (1%). A finer k-mesh moved such values by under 0.01 eV on average (under 1%), and by 0.17 eV at most.", "Energies are electronic ones, extrapolated to no smearing, with no zero-point, thermal or entropy terms and no spin–orbit coupling. They hold for this slab and coverage, and the slab's size wasn't varied for this case."], "doubts": ["Some of these results are doubtful; see the notes after them."], "reacting_bonds": {"site_and_mechanism": "towards a Pt atom bonded to nine Pt and one Si", "bonds_to_break": ["Si65–C74"], "pairs_that_the_search_drew_together": ["C74–Pt55"]}, "outcome": "One saddle was found on the path.", "values": [{"quantity": "barrier", "definition": "The energy of the saddle less that of the surface before the step.", "eV": {"r²SCAN+rVV10": 0.53, "rev-vdW-DF2": 0.57, "RPBE": 0.72}, "agreement": "The slab's 2 methods with dispersion span 0.04 eV, or 8% of r²SCAN+rVV10's value.", "zero_point_term_to_add_eV": {"r²SCAN+rVV10": -0.04}}, {"quantity": "reverse barrier", "definition": "The energy of the saddle less that of the path's end.", "eV": {"r²SCAN+rVV10": 0.35, "rev-vdW-DF2": 0.32, "RPBE": 0.29}, "agreement": "The slab's 2 methods with dispersion span 0.03 eV, or 9% of r²SCAN+rVV10's value.", "zero_point_term_to_add_eV": {"r²SCAN+rVV10": -0.03}}, {"quantity": "reaction energy", "definition": "The energy of the path's end less that of the surface before the step. It's negative where the step releases energy. The product is the minimum in which this path ends, and may not be the lowest.", "eV": {"r²SCAN+rVV10": 0.18, "rev-vdW-DF2": 0.25, "RPBE": 0.43}, "agreement": "The slab's 2 methods with dispersion agree on the sign, and span 0.07 eV, or 39% of r²SCAN+rVV10's value. RPBE, without dispersion, has the same sign as r²SCAN+rVV10.", "zero_point_term_to_add_eV": {"r²SCAN+rVV10": 0.0}}, {"quantity": "reaction energy to the lowest product found", "definition": "The same equation's energy, to the lowest product of a separate search over sites and conformers, which a learned potential proposed and DFT relaxed. No path to that product was calculated. This case's series take this value. Its route or site, before it relaxed: towards a Pt atom bonded to nine Pt. In it Si65 is bonded to C70, C66, Pt51 and Pt55; C74 is bonded to H75, H77, H76 and Pt59.", "eV": {"r²SCAN+rVV10": -0.47, "rev-vdW-DF2": -0.38, "RPBE": -0.26}, "agreement": "The slab's 2 methods with dispersion agree on the sign, and span 0.09 eV, or 19% of r²SCAN+rVV10's value. RPBE, without dispersion, has the same sign as r²SCAN+rVV10."}], "rate_constants": {"about": "log₁₀ of rates in s⁻¹ over one saddle at one site, by harmonic transition-state theory. Each takes its method's energies, and r²SCAN+rVV10's quantum vibrations of the atoms that the zero-point terms cover, with those under 50 cm⁻¹ raised to that. The spread is that of the methods with dispersion. It isn't the whole error, since tunnelling, other paths, anharmonic motion and the other atoms' entropy are left out. None is given where a barrier is too low for the theory, or from a molecule that the method binds by under 3kT. They haven't been checked against measurements, and aren't rates of growth or etching.", "tables": [{"of": "From the surface before the step over the saddle.", "rates": [{"celsius": 100, "log10_per_second": {"r²SCAN+rVV10": 5.8, "rev-vdW-DF2": 5.3, "RPBE": 3.2}, "spread_in_decades": 0.5}, {"celsius": 200, "log10_per_second": {"r²SCAN+rVV10": 7.2, "rev-vdW-DF2": 6.8, "RPBE": 5.2}, "spread_in_decades": 0.4}, {"celsius": 300, "log10_per_second": {"r²SCAN+rVV10": 8.1, "rev-vdW-DF2": 7.8, "RPBE": 6.5}, "spread_in_decades": 0.3}, {"celsius": 400, "log10_per_second": {"r²SCAN+rVV10": 8.8, "rev-vdW-DF2": 8.5, "RPBE": 7.4}, "spread_in_decades": 0.3}]}, {"of": "Backwards from the path's end over the saddle.", "rates": [{"celsius": 100, "log10_per_second": {"r²SCAN+rVV10": 8.3, "rev-vdW-DF2": 8.7, "RPBE": 9.1}, "spread_in_decades": 0.4}, {"celsius": 200, "log10_per_second": {"r²SCAN+rVV10": 9.2, "rev-vdW-DF2": 9.5, "RPBE": 9.9}, "spread_in_decades": 0.3}, {"celsius": 300, "log10_per_second": {"r²SCAN+rVV10": 9.8, "rev-vdW-DF2": 10.1, "RPBE": 10.4}, "spread_in_decades": 0.3}, {"celsius": 400, "log10_per_second": {"r²SCAN+rVV10": 10.3, "rev-vdW-DF2": 10.5, "RPBE": 10.7}, "spread_in_decades": 0.2}]}]}, "notes": ["The search met a form of the surface 0.10 eV below the one that it began from, and energies count from the lower. A state that doesn't share that form may be too high by about as much."], "states": {"about": "All of these are r²SCAN+rVV10's, unless a key names another method. An atom's number is its place in the cell, and a bonded neighbour is any atom within about 1.3 times the sum of the covalent radii, which at a saddle can be a mere contact. Energies count from the surface before the step, with any arriving gas far away. An imaginary wavenumber is from DFT's curvature along a direction that the optimiser's model gave, so its size is a lower limit. A d band's centre is taken from 10 eV below the Fermi level to 5 eV above. The dipole is the whole cell's, and is positive where its positive end is on top.", "in_order": [{"state": "the surface before the step", "is": "a minimum", "energy_eV": 0.0, "lengths_Å": {"Si65–C74": 1.88, "C74–Pt55": 3.58}, "bonded_neighbours_Å": {"Pt55": "9 Pt at 2.75 to 2.81", "Si65": "C74 1.88, C70 1.88, C66 1.88, Pt54 2.33", "C74": "H75 1.09, H77 1.09, H76 1.10, Si65 1.88"}, "bader_charges_e": {"Pt55": -0.06, "Si65": 2.78, "C74": -0.73}, "work_function_eV": 4.51, "d_band_centres_from_the_fermi_level_eV": {"Pt55": -2.49}, "dipole_e_Å": 0.76}, {"state": "the path's start", "is": "a minimum", "energy_eV": 0.0, "lengths_Å": {"Si65–C74": 1.88, "C74–Pt55": 3.58}}, {"state": "the saddle", "is": "a saddle", "energy_eV": 0.53, "lengths_Å": {"Si65–C74": 2.04, "C74–Pt55": 2.37}, "imaginary_wavenumber_per_cm": 139, "bonded_neighbours_Å": {"Pt55": "C74 2.37, Si65 2.55, 9 Pt at 2.80 to 2.96", "Si65": "C70 1.88, C66 1.88, C74 2.04, Pt54 2.34, Pt55 2.55", "C74": "H76 1.09, H75 1.10, H77 1.10, Si65 2.04, Pt55 2.37"}, "bader_charges_e": {"Pt55": -0.06, "Si65": 2.63, "C74": -0.65}, "work_function_eV": 4.26, "dipole_e_Å": 0.92}, {"state": "the path's end", "is": "a minimum", "energy_eV": 0.18, "lengths_Å": {"Si65–C74": 2.75, "C74–Pt55": 2.1}, "bonded_neighbours_Å": {"Pt55": "C74 2.10, Si65 2.40, Pt60 2.78, Pt56 2.79, Pt51 2.80, Pt50 2.86, Pt59 2.92, Pt54 2.95, Pt43 3.01", "Si65": "C66 1.88, C70 1.88, Pt54 2.26, Pt55 2.40", "C74": "H76 1.09, H75 1.09, H77 1.10, Pt55 2.10"}, "bader_charges_e": {"Pt55": -0.29, "Si65": 2.58, "C74": -0.12}, "work_function_eV": 4.19, "dipole_e_Å": 0.95, "other_bonds_since_the_reactants": "Pt55–Si65 formed"}]}, "structures": {"about": "Positions in Å of the reacting groups and the atoms that hold them, with the vacuum along +z. The slab is periodic in its plane, so two bonded atoms may be printed a cell apart. The minima and saddles are r²SCAN+rVV10's.", "the path's start": "Pt54 6.97 -0.82 13.01; Pt55 5.58 1.58 12.82; Si65 7.02 -0.85 15.34; C66 5.54 -1.78 16.03; C70 8.57 -1.70 15.98; C74 7.01 0.90 16.03; H75 7.03 0.86 17.12; H76 6.13 1.46 15.71; H77 7.90 1.45 15.69", "the saddle": "Pt54 6.98 -0.83 12.92; Pt55 5.60 1.61 13.03; Si65 6.40 0.15 14.96; C66 5.44 -1.12 15.98; C70 7.97 0.53 15.93; C74 5.23 1.77 15.36; H75 5.90 2.06 16.18; H76 4.32 1.31 15.73; H77 4.95 2.73 14.91", "the path's end": "Pt54 7.00 -0.85 12.88; Pt55 5.53 1.68 13.28; Si65 6.46 0.13 14.85; C66 5.27 -0.77 15.99; C70 7.85 0.73 15.97; C74 4.94 2.39 15.16; H75 5.81 2.51 15.82; H76 4.21 1.72 15.61; H77 4.48 3.38 15.04"}, "notes_on_the_results": {"doubts": ["The program warned of the electronic state or energy of the lowest product (unconfirmed nonmagnetic state).", "The program warned of the electronic state or energy of the surface before the step (unconfirmed nonmagnetic state).", "The program warned of the electronic state or energy of the path's start (unconfirmed nonmagnetic state).", "The program warned of the electronic state or energy of the saddle (unconfirmed nonmagnetic state).", "The program warned of the electronic state or energy of the path's end (unconfirmed nonmagnetic state)."]}, "run_times": ["search for the lowest product with the learned potential PET-MAD and D3(BJ), 2 runs (86 atoms): 417 to 558 s each on 16 vCPUs (AMD EPYC).", "first guesses at the step's saddles with the learned potential PET-MAD and D3(BJ), 2 runs (86 atoms): 200 to 438 s each on 16 vCPUs (AMD EPYC, Intel Xeon).", "relaxations with a learned potential, and not DFT, 2 runs (86 atoms): 20 to 21 s each on one shared H100.", "checks of the proposed structures with the learned potential PET-MAD and D3(BJ), 3 runs (86 atoms): 19 to 84 s each on 8 vCPUs (AMD EPYC).", "r²SCAN+rVV10 relaxation in our DFT code, with the learned potential PET-MAD choosing the steps, 9 runs (64 to 86 atoms): 84 to 475 s each on 16 vCPUs (AMD EPYC, Intel Xeon).", "r²SCAN+rVV10 single point in our DFT code, with a search for lower electronic states, 12 runs (64 to 86 atoms): 1,506 to 11,308 s each on 16 vCPUs (AMD EPYC, AMD EPYC 9755, Intel Xeon).", "r²SCAN+rVV10 relaxation of a molecule in our DFT code, with the learned potential PET-MAD choosing the steps (22 atoms): 69 s on 8 vCPUs (AMD EPYC).", "r²SCAN+rVV10 single point of a molecule in our DFT code, with a search for lower electronic states (22 atoms): 54 s on 8 vCPUs (Intel Xeon).", "search for the step's paths with the learned potential PET-MAD and D3(BJ) (86 atoms): 2,296 s on 16 vCPUs (AMD EPYC).", "searches for saddles and their ends with a learned potential, and not DFT, 3 runs (86 atoms): 6 to 112 s each on one shared H100.", "turning groups about their bonds, with no energies: 3 s on 4 vCPUs (AMD EPYC).", "r²SCAN+rVV10 search for saddles and their ends in our DFT code, with the learned potential PET-MAD choosing the steps (86 atoms): 4,348 s on 16 vCPUs (Intel Xeon).", "rev-vdW-DF2 single point in our DFT code, with a search for lower electronic states, 2 runs (86 atoms): 368 to 804 s each on 16 vCPUs (AMD EPYC, Intel Xeon).", "RPBE single point in our DFT code, with a search for lower electronic states, 2 runs (86 atoms): 375 to 698 s each on 16 vCPUs (AMD EPYC, Intel Xeon).", "rev-vdW-DF2 single points on 2 structures in our DFT code, with a search for lower electronic states (86 atoms): 780 s on 16 vCPUs (AMD EPYC).", "RPBE single points on 2 structures in our DFT code, with a search for lower electronic states (86 atoms): 757 s on 16 vCPUs (AMD EPYC).", "r²SCAN+rVV10 force constants by finite differences in our DFT code, 3 runs (86 atoms): 2,441 to 9,414 s each on 16 vCPUs (AMD EPYC, Intel Xeon)."]}